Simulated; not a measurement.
{"formula": "Na3PtSb2", "space_group": "Immm", "property": "Bader charges", "method": {"name": "r²SCAN+rVV10, with Bader's analysis of the density", "program": "our DFT code", "known_error": "In our tests on over 100 crystals, our DFT code's and VASP's mean charges of an element differed by 0.01 e in the median, and by about 0.3 e at most, in perchlorates, where our DFT code's match a calculation with all the electrons."}, "notes": ["A Bader charge is not an oxidation state: in a salt it's usually smaller, and in an alloy it also counts how the atoms share the space.", "Our own script averages the atoms' charges, and gives any maximum of the density on a bond between two like atoms of a non-metal or metalloid to those atoms.", "Electrons between the atoms, as in an electride, count as an atom's unless the density has a maximum there.", "The values leave out spin–orbit coupling."], "values": {"mean_charges_e": {"Na": 0.81, "Pt": -1.03, "Sb": -0.7}, "mean_basin_volumes_Å3": {"Na": 10.3, "Pt": 30.1, "Sb": 43.8}}, "structure": {"cell": {"a": 3.627, "b": 5.05, "c": 16.244}, "sites": [["Na", "2a", 0, 0, 0], ["Na", "4j", 0.5, 0, 0.1816], ["Pt", "2c", 0.5, 0.5, 0], ["Sb", "4j", 0.5, 0, 0.3792]], "relaxed_in": "r²SCAN+rVV10", "starting_structure": "a calculated one from the Alexandria database"}, "ground_state": {"method": "r²SCAN+rVV10", "program": "our DFT code", "energy_above_hull_meV_per_atom": 31, "magnetic_order": "none"}, "run_times": {"this_property": ["Our DFT code, r²SCAN+rVV10 single point with Bader charges (6 atoms, 560 k-points): 34 s on 4 vCPUs (Intel Xeon)."]}}